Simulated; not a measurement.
{"formula": "Cu3N", "space_group": "Pm-3m", "property": "relaxed structure and ground state", "method": {"name": "r²SCAN", "program": "ABINIT 10.8.3", "in_general": "The crystal is relaxed with density functional theory in ABINIT, a plane-wave PAW code, using r²SCAN, a meta-GGA functional, with spin. DFT starts from a learned potential's guess (PET-MAD or PET-OMat) where that lies near the starting structure, and from the starting structure too where the guess goes far. A few collinear magnetic orders are tried wherever a moment survives, and the relaxation keeps the starting symmetry unless such an order lowers it. All this is at 0 K, for perfectly ordered crystals, without zero-point energy, spin–orbit coupling, a Hubbard U or long-range dispersion forces. ABINIT's PAW files are the JTH set, which was made with PBE.", "caveats": ["With this program's PAW files, the formation energies of some oxides, nitrides and fluorides lay 0.04 to 0.07 eV per atom from another program's in tests."]}, "structure": {"cell": {"a": 3.793}, "sites": [["Cu", "3c", 0, 0.5, 0.5], ["N", "1b", 0.5, 0.5, 0.5]], "relaxed_in": "r²SCAN", "starting_structure": "a measured one from the Crystallography Open Database", "before_relaxation": {"space_group": "Pm-3m", "cell": {"a": 3.814}, "sites": [["Cu", "3c", 0, 0.5, 0.5], ["N", "1b", 0.5, 0.5, 0.5]]}}, "values": {"volume_Å3_per_atom": 13.65, "density_g_per_cm3": 6.23, "formation_energy_eV_per_atom": 0.256, "band_gap_eV": 0.22, "least_direct_gap_eV": 0.8, "magnetic_order": "none"}, "measured": ["Measured at an unlisted temperature: a = 3.814 Å (Zachwieja and Jacobs, Journal of the Less-Common Metals 161, 175, 1990; COD 1536894). The relaxed volume is 1.6% smaller."], "notes_on_the_results": {"notes": ["Relaxed Cu₃N: space group Pm-3m, 4 atoms in the primitive cell, 13.65 Å³ per atom, 6.23 g/cm³", "Neighbours: Cu has 2 N at 1.90 Å (180° apart) and 8 Cu at 2.68 Å. N has 6 Cu at 1.90 Å [NCu₆ octahedron].", "Formation energy: 0.256 eV per atom, from fcc Cu (space group Fm-3m) and N₂ molecules.", "Magnetism: no moments survive from a start with parallel spins.", "Band gap (r²SCAN): 0.22 eV, indirect, from R to M. The least direct gap is 0.80 eV, at a point near k = (0.5, 0.5, 0.28). Here k is in the reciprocal axes of the conventional cell."]}, "run_times": {"this_calculation": ["ABINIT, r²SCAN single point, 2 runs (4 atoms): 42 s (500 k-points) and 57 s (5×5×5 k-mesh, spin-polarised, light settings) on 16 vCPUs (AMD EPYC).", "The learned potential PET-OMat, finite-difference Hessian to precondition DFT's relaxation (4 atoms): 7 s on 4 vCPUs (Intel Xeon).", "ABINIT, r²SCAN relaxation (4 atoms, 5×5×5 k-mesh, 2 steps): 44 s on 16 vCPUs (AMD EPYC).", "ABINIT, r²SCAN single point with band energies (4 atoms, 500 k-points, bands at 99 k-points): 65 s on 16 vCPUs (AMD EPYC).", "Together these used 56 vCPU-minutes."]}}